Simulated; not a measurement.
{"formula": "Cs7Au4F", "space_group": "C2/m", "property": "magnetic ground state among collinear orders", "method": {"name": "r²SCAN", "program": "dft", "known_error": "On metals with no moment on V to Ni or in an f shell in our tests, it told rightly whether a magnet has a net moment or is an antiferromagnet in 4 of 7, gave moments to 7 of 18 that have no magnetic order, and made weak magnets' moments several times too large. Its competing phases and elements may have used any of our builds. Put on one zero, their energies agreed within 0.13 meV per atom in nine of ten, but about one magnetic run in fifty ended in another state."}, "notes": ["The values with spin–orbit coupling rest on a further run, with no atom moved and the spins started along c. All the others leave it out."], "caution": "Some of these results are doubtful; see the notes after them.", "structure": {"cell": {"a": 18.709, "b": 5.938, "c": 13.088, "beta": 129.97}, "sites": [["Cs", "2a", 0, 0, 0], ["Cs", "4i", 0.1349, 0, 0.5453], ["Cs", "4i", 0.288, 0, 0.1542], ["Cs", "4i", 0.4336, 0, 0.7398], ["Au", "4i", 0.0838, 0, 0.7984], ["Au", "4i", 0.2201, 0, 0.3598], ["F", "2b", 0, 0.5, 0]], "relaxed_in": "r²SCAN", "starting_structure": "a calculated one from the Alexandria database"}, "values": {"magnetic_order": "ferromagnetic", "kind_of_order_is_decided_in_this_method": false, "net_moment_μB_per_formula_unit": 0.83, "magnetisation_T": 0.017, "spin_polarisation_at_fermi_level_percent": -4, "with_spin_orbit": {"net_spin_moment_μB_per_formula_unit": 0.8}, "without_it_on_the_same_k_points": {"net_spin_moment_μB_per_formula_unit": 0.87}, "list_of_orders": [{"order": "parallel spins", "energy_meV_per_magnetic_atom": 0}, {"order": "no moments", "energy_meV_per_magnetic_atom": 14.7}]}, "ground_state": {"method": "r²SCAN", "program": "dft", "energy_above_hull_meV_per_atom": 47}, "notes_on_the_results": {"notes": ["By their coarse meshes of k-points, the list's energies can be several meV off.", "The polarisation is averaged over about 0.1 eV, and is negative since it favours the minority spin.", "The magnetic order is undecided, since no order with opposed spins was tried. The values are for parallel spins. The moment lies between the atoms. DFT often gives a metal weak moments that the real one lacks, so this one's may not be real.", "This is the lowest state found from two collinear starts. The list's distances and energies, per Au, are from rougher runs with fewer k-points, on the structure relaxed from parallel spins. With the two compared states relaxed and with the full k-points, the best other state lies 11.3 meV per Au higher. Most of the moment lies outside the spheres of the atoms that count as magnetic, so these energies aren't couplings between those atoms' spins."]}}